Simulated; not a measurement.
{"series": "Ions by the loss of Me from SiMe₄₋ₙIₙ, in the gas", "what_changes": "the number of Me ligands that I replaces, n", "about": "These values are gathered from the members' own records, and the series may have further members that aren't given here. A pair of members is compared in the methods that have both. The methods disagree on it if two put it in opposite orders, each by more than any stated margin, and it's otherwise too close to tell if one is within that margin. Signs are counted likewise. A percentage is null where the mean size is within the margin. Agreement between methods doesn't show that they're right.", "quantities": [{"quantity": "the threshold at 0 K of dissociative attachment, with the electron on what is lost, in eV", "methods_and_checks": ["A threshold is the least energy that an electron has to bring for the parts at rest, with no barrier or resonance calculated, and a negative one means that the step gives out energy. Single points in PySCF, in a triple-zeta basis with diffuse functions (quadruple zeta for CCSD(T)), on ωB97X-D3(BJ) structures, with a shared spin–orbit shift and, unless the value is vertical, zero-point energy. A member may never have been made. Each ion has the lowest form that any start reached. Other isomers weren't searched for, and may lie lower. Thresholds of attachment aren't checked against measurements."], "members": [{"member": "e⁻ + SiMe4 → SiMe3 + CH3⁻", "ωB97M-V": 3.97, "PBE0-D3(BJ)": 3.86, "r²SCAN-D4": 3.75, "B2GP-PLYP-D3(BJ)": 3.9, "CCSD(T)": 3.88}, {"member": "e⁻ + SiMe3I → SiMe2I + CH3⁻", "ωB97M-V": 3.9, "PBE0-D3(BJ)": 3.8, "r²SCAN-D4": 3.68, "B2GP-PLYP-D3(BJ)": 3.83, "CCSD(T)": 3.82}, {"member": "e⁻ + SiMe2I2 → SiMeI2 + CH3⁻", "ωB97M-V": 3.8, "PBE0-D3(BJ)": 3.71, "r²SCAN-D4": 3.57, "B2GP-PLYP-D3(BJ)": 3.73, "CCSD(T)": 3.71}, {"member": "e⁻ + SiMeI3 → SiI3 + CH3⁻", "ωB97M-V": 3.65, "PBE0-D3(BJ)": 3.56, "r²SCAN-D4": 3.41, "B2GP-PLYP-D3(BJ)": 3.57, "CCSD(T)": 3.56}], "agreement": {"margin": 0.05, "all methods": {"on_each_member's_sign": {"agree": 4, "disagree": 0}, "on_each_pair's_order": {"agree": 6, "disagree": 0}}, "PBE0-D3(BJ) against ωB97M-V": {"on_each_member's_sign": {"agree": 4, "disagree": 0}, "on_each_pair's_order": {"agree": 6, "disagree": 0}, "mean_difference": -0.0975, "mean_absolute_difference_as_percent_of_the_mean_size": 2.5, "mean_absolute_difference_in_changes_between_members_as_percent_of_their_mean_size": 6.6}, "r²SCAN-D4 against ωB97M-V": {"on_each_member's_sign": {"agree": 4, "disagree": 0}, "on_each_pair's_order": {"agree": 6, "disagree": 0}, "mean_difference": -0.227, "mean_absolute_difference_as_percent_of_the_mean_size": 5.9, "mean_absolute_difference_in_changes_between_members_as_percent_of_their_mean_size": 6.6}, "B2GP-PLYP-D3(BJ) against ωB97M-V": {"on_each_member's_sign": {"agree": 4, "disagree": 0}, "on_each_pair's_order": {"agree": 6, "disagree": 0}, "mean_difference": -0.0725, "mean_absolute_difference_as_percent_of_the_mean_size": 1.9, "mean_absolute_difference_in_changes_between_members_as_percent_of_their_mean_size": 2.8}, "CCSD(T) against ωB97M-V": {"on_each_member's_sign": {"agree": 4, "disagree": 0}, "on_each_pair's_order": {"agree": 6, "disagree": 0}, "mean_difference": -0.0875, "mean_absolute_difference_as_percent_of_the_mean_size": 2.3, "mean_absolute_difference_in_changes_between_members_as_percent_of_their_mean_size": 2.8}}}, {"quantity": "the threshold at 0 K of dissociative ionisation, in eV", "methods_and_checks": ["A threshold is the least energy that an electron has to bring for the parts at rest, with no barrier or resonance calculated, and a negative one means that the step gives out energy. Single points in PySCF, in a triple-zeta basis with diffuse functions (quadruple zeta for CCSD(T)), on ωB97X-D3(BJ) structures, with a shared spin–orbit shift and, unless the value is vertical, zero-point energy. A member may never have been made. Each ion has the lowest form that any start reached. Other isomers weren't searched for, and may lie lower. The check that follows covers only the members that are marked as within it. On 16 measured thresholds of dissociative ionisation (of halomethanes, three hydrides and three carbonyls), ωB97M-V is off by a mean of 0.25 eV (2.1%), which passes the limit of 3% that was set beforehand, as do its trends."], "members": [{"member": "e⁻ + SiMe4 → SiMe3⁺ + CH3 + 2 e⁻", "ωB97M-V": 10.07, "PBE0-D3(BJ)": 10.03, "r²SCAN-D4": 9.92, "B2GP-PLYP-D3(BJ)": 10.01, "CCSD(T)": 10.19}, {"member": "e⁻ + SiMe3I → SiMe2I⁺ + CH3 + 2 e⁻", "ωB97M-V": 10.48, "PBE0-D3(BJ)": 10.4, "r²SCAN-D4": 10.26, "B2GP-PLYP-D3(BJ)": 10.36, "CCSD(T)": 10.52}, {"member": "e⁻ + SiMe2I2 → SiMeI2⁺ + CH3 + 2 e⁻", "ωB97M-V": 10.76, "PBE0-D3(BJ)": 10.64, "r²SCAN-D4": 10.47, "B2GP-PLYP-D3(BJ)": 10.59, "CCSD(T)": 10.71}, {"member": "e⁻ + SiMeI3 → SiI3⁺ + CH3 + 2 e⁻", "ωB97M-V": 10.92, "PBE0-D3(BJ)": 10.78, "r²SCAN-D4": 10.59, "B2GP-PLYP-D3(BJ)": 10.7, "CCSD(T)": 10.81}], "agreement": {"margin": 0.05, "all methods": {"on_each_member's_sign": {"agree": 4, "disagree": 0}, "on_each_pair's_order": {"agree": 6, "disagree": 0}}, "PBE0-D3(BJ) against ωB97M-V": {"on_each_member's_sign": {"agree": 4, "disagree": 0}, "on_each_pair's_order": {"agree": 6, "disagree": 0}, "mean_difference": -0.095, "mean_absolute_difference_as_percent_of_the_mean_size": 0.9, "mean_absolute_difference_in_changes_between_members_as_percent_of_their_mean_size": 12.0}, "r²SCAN-D4 against ωB97M-V": {"on_each_member's_sign": {"agree": 4, "disagree": 0}, "on_each_pair's_order": {"agree": 6, "disagree": 0}, "mean_difference": -0.248, "mean_absolute_difference_as_percent_of_the_mean_size": 2.3, "mean_absolute_difference_in_changes_between_members_as_percent_of_their_mean_size": 21.6}, "B2GP-PLYP-D3(BJ) against ωB97M-V": {"on_each_member's_sign": {"agree": 4, "disagree": 0}, "on_each_pair's_order": {"agree": 6, "disagree": 0}, "mean_difference": -0.143, "mean_absolute_difference_as_percent_of_the_mean_size": 1.3, "mean_absolute_difference_in_changes_between_members_as_percent_of_their_mean_size": 18.7}, "CCSD(T) against ωB97M-V": {"on_each_member's_sign": {"agree": 4, "disagree": 0}, "on_each_pair's_order": {"agree": 6, "disagree": 0}, "mean_difference": 0.0, "mean_absolute_difference_as_percent_of_the_mean_size": 0.8, "mean_absolute_difference_in_changes_between_members_as_percent_of_their_mean_size": 27.6}}}, {"quantity": "the threshold at 0 K of dissociative attachment, with the electron on what remains, in eV", "methods_and_checks": ["A threshold is the least energy that an electron has to bring for the parts at rest, with no barrier or resonance calculated, and a negative one means that the step gives out energy. Single points in PySCF, in a triple-zeta basis with diffuse functions (quadruple zeta for CCSD(T)), on ωB97X-D3(BJ) structures, with a shared spin–orbit shift and, unless the value is vertical, zero-point energy. A member may never have been made. Each ion has the lowest form that any start reached. Other isomers weren't searched for, and may lie lower. Thresholds of attachment aren't checked against measurements."], "members": [{"member": "e⁻ + SiMe4 → SiMe3⁻ + CH3", "ωB97M-V": 3.1, "PBE0-D3(BJ)": 3.07, "r²SCAN-D4": 2.94, "B2GP-PLYP-D3(BJ)": 3.08, "CCSD(T)": 3.02}, {"member": "e⁻ + SiMe3I → SiMe2I⁻ + CH3", "ωB97M-V": 2.05, "PBE0-D3(BJ)": 2.07, "r²SCAN-D4": 1.94, "B2GP-PLYP-D3(BJ)": 2.05, "CCSD(T)": 2.01}, {"member": "e⁻ + SiMe2I2 → SiMeI2⁻ + CH3", "ωB97M-V": 1.14, "PBE0-D3(BJ)": 1.16, "r²SCAN-D4": 1.05, "B2GP-PLYP-D3(BJ)": 1.16, "CCSD(T)": 1.13}, {"member": "e⁻ + SiMeI3 → SiI3⁻ + CH3", "ωB97M-V": 0.35, "PBE0-D3(BJ)": 0.36, "r²SCAN-D4": 0.24, "B2GP-PLYP-D3(BJ)": 0.37, "CCSD(T)": 0.36}], "agreement": {"margin": 0.05, "all methods": {"on_each_member's_sign": {"agree": 4, "disagree": 0}, "on_each_pair's_order": {"agree": 6, "disagree": 0}}, "PBE0-D3(BJ) against ωB97M-V": {"on_each_member's_sign": {"agree": 4, "disagree": 0}, "on_each_pair's_order": {"agree": 6, "disagree": 0}, "mean_difference": 0.005, "mean_absolute_difference_as_percent_of_the_mean_size": 1.2, "mean_absolute_difference_in_changes_between_members_as_percent_of_their_mean_size": 1.7}, "r²SCAN-D4 against ωB97M-V": {"on_each_member's_sign": {"agree": 4, "disagree": 0}, "on_each_pair's_order": {"agree": 6, "disagree": 0}, "mean_difference": -0.117, "mean_absolute_difference_as_percent_of_the_mean_size": 7.1, "mean_absolute_difference_in_changes_between_members_as_percent_of_their_mean_size": 2.3}, "B2GP-PLYP-D3(BJ) against ωB97M-V": {"on_each_member's_sign": {"agree": 4, "disagree": 0}, "on_each_pair's_order": {"agree": 6, "disagree": 0}, "mean_difference": 0.005, "mean_absolute_difference_as_percent_of_the_mean_size": 0.9, "mean_absolute_difference_in_changes_between_members_as_percent_of_their_mean_size": 1.5}, "CCSD(T) against ωB97M-V": {"on_each_member's_sign": {"agree": 4, "disagree": 0}, "on_each_pair's_order": {"agree": 6, "disagree": 0}, "mean_difference": -0.03, "mean_absolute_difference_as_percent_of_the_mean_size": 2.1, "mean_absolute_difference_in_changes_between_members_as_percent_of_their_mean_size": 3.3}}}]}